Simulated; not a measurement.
{"formula": "Zr5TiAu2", "space_group": "P-4m2", "property": "magnetic ground state among collinear orders", "method": {"name": "r²SCAN", "program": "dft", "known_error": "On metals with no moment on V to Ni or in an f shell in our tests, it told rightly whether a magnet has a net moment or is an antiferromagnet in 4 of 7, gave moments to 7 of 18 that have no magnetic order, and made weak magnets' moments several times too large. Its competing phases and elements may have used any of our builds. Put on one zero, their energies agreed within 0.13 meV per atom in nine of ten, but about one magnetic run in fifty ended in another state."}, "notes": ["The moments are spins alone, and a site's is that within a sphere whose radius is about 0.4 of its atom's shortest bond.", "The values with spin–orbit coupling rest on a further run, with no atom moved and the spins started along c. All the others leave it out.", "r²SCAN can give a metal moments that are too large, or that the real one lacks, and can choose the wrong order."], "caution": "Some of these results are doubtful; see the notes after them.", "structure": {"cell": {"a": 5.448, "c": 5.453}, "sites": [["Zr", "1a", 0, 0, 0], ["Zr", "4k", 0.2481, 0.5, 0.2562], ["Ti", "1d", 0, 0, 0.5], ["Au", "2g", 0, 0.5, 0.7531]], "relaxed_in": "r²SCAN", "starting_structure": "a calculated one from the Open Quantum Materials Database"}, "values": {"magnetic_order": "antiferromagnetic", "kind_of_order_is_decided_in_this_method": true, "net_moment_μB_per_formula_unit": 0.0, "site_moments_μB": {"Ti": [0.66, -0.66]}, "with_spin_orbit": {"sizes_of_spin_moments_μB": {"Ti": 0.65}}, "without_it_on_the_same_k_points": {"sizes_of_spin_moments_μB": {"Ti": 0.66}}, "list_of_orders": [{"order": "the ground state's order (spins opposed in all of the Ti–Ti pairs at 5.43 Å and all at 5.45 Å)", "energy_meV_per_magnetic_atom": -28}, {"order": "spins opposed in all of the Ti–Ti pairs at 5.43 Å and none at 5.45 Å", "energy_meV_per_magnetic_atom": -26}, {"order": "no moments", "energy_meV_per_magnetic_atom": 0}]}, "ground_state": {"method": "r²SCAN", "program": "dft", "energy_above_hull_meV_per_atom": 19}, "notes_on_the_results": {"notes": ["By their coarse meshes of k-points, the list's energies can be several meV off.", "Spins are opposed in all of the Ti–Ti pairs at 5.45 Å and in none at 7.71 Å. The spins form alternating (111) layers, 3.1 Å apart.", "This is the lowest state found from 12 collinear starts. The list's distances and energies, per Ti, are from rougher runs with fewer k-points, on the structure relaxed from parallel spins. With the two compared states relaxed and with the full k-points, this state lies 32 meV per Ti below the state without moments."]}}